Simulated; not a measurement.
{"formula": "MnVF4", "space_group": "Cmmm", "property": "magnetocrystalline anisotropy and orbital moments", "method": {"name": "r²SCAN with spin–orbit coupling, in the projected form, by second variation", "program": "dft", "known_error": "On insulators with first-row d³ or high-spin d⁵ ions in our tests, it missed the measured anisotropy by up to 0.35 meV per magnetic atom. On eight of those in the DFT code, second variation missed by up to 0.13 meV, which was half of that crystal's measured value, and gave the wrong sign for one with a tiny anisotropy. r²SCAN has no unique form for spins that can tilt. On 60 random magnets with small cells, in the DFT code but with older PAW data and coarser k-meshes, the spin–orbit part in its multicollinear form, which we trust less, differed from the projected form's by a median of 21%, and had the other sign for 6. In the projected form, second variation came within 10% of self-consistent runs for 56 of the 58 of those that had both."}, "notes": ["In the calculated order, spins are parallel out to 3.29 Å, and opposed in all of the Mn–V pairs at 3.80 Å and in none of the Mn–Mn pairs at 4.85 Å. The real crystal's pattern can be another.", "The anisotropy field is 2K/M, the magnetic hardness is √(K/μ₀M²), and the bound on the energy product is for a coercivity as large as that field.", "The anisotropy is for 0 K, and includes the dipolar energy. We haven't tested the orbital moments against measurements.", "An element's sites are numbered as they come in the structure.", "The remaining notes are on the crystal's structure and ground state.", "In our tests on five chlorides and bromides, the gap in r²SCAN with a U was up to 1.5 eV too narrow. We have tested no fluoride, whose gap may be several eV too narrow.", "r²SCAN+U can choose the wrong magnetic order, or give one to a crystal that really has none."], "caution": "Some of these results are doubtful; see the notes after them.", "values": {"anisotropy_constant_MJ_per_m3": 0.24, "anisotropy_energy_meV_per_magnetic_atom": 0.059, "easy_axis": "c", "hard_axis": "b", "direction_is_clear_of_the_known_error": false, "anisotropy_field_T": 2.0, "magnetic_hardness_parameter": 1.83, "bound_on_the_energy_product_kJ_per_m3": 18, "spin_magnetisation_T": 0.3, "orbital_moments_μB": {"spins along c": {"Mn": 0.002, "V": -0.026}, "spins along a": {"Mn": 0.002, "V": -0.028}}}, "structure": {"cell": {"a": 6.849, "b": 6.861, "c": 3.286}, "sites": [["Mn", "2a", 0, 0, 0], ["V", "2c", 0.5, 0, 0.5], ["F", "4g", 0.3085, 0, 0], ["F", "4j", 0, 0.1967, 0.5]], "relaxed_in": "r²SCAN+U (U = 1.7 eV on Mn and 1 eV on V)", "starting_structure": "a calculated one from the Alexandria database"}, "ground_state": {"method": "r²SCAN+U", "program": "dft", "energy_above_hull_meV_per_atom": 3, "magnetic_order": "ferrimagnetic"}, "notes_on_the_results": {"notes": ["Spin–orbit coupling is added to the collinear state by second variation. In r²SCAN the spin moments within atomic spheres are Mn 4.25, V −2.26, F2 0.05 μB. This calculation leaves out the U, so its moments and gap differ from the ground state's. The magnetic atoms are taken to be those of Mn and V. Without spin–orbit coupling, and on a rough k-mesh, the gap is about 1.5 eV.", "The easiest direction comes out as c. Spins along a cost 0.059 meV per magnetic atom more, and along b, the hardest, 0.066. The barrier between the first two is K = 0.244 MJ/m³. In our tests on insulators semilocal functionals have missed by as much as this K, so which direction is easiest is in some doubt.", "In meV per magnetic atom, the energy along a less that along c is made of −0.018 from spin–orbit coupling in second variation and +0.077 from the dipolar fields between the atoms (without a sample's shape). Half the change in each element's spin–orbit energy is Mn +0.004, V −0.022, F +0.000. That splits what two elements cause together equally between them, and would add up to the first part if second order were exact.", "Orbital moments are means over a site's atoms, projected on orthogonalised (Löwdin) atomic orbitals, in second variation, and positive where parallel to the atom's spin.", "The dipolar part is summed over the spin density of the run without spin–orbit coupling. It leaves out each atom's field on itself, taking an atom to be all the points that lie nearest to it. With touching spheres as the atoms, it would be +0.071 meV per magnetic atom, in place of +0.077.", "In its projected form, r²SCAN sees the spin density only along the direction that is being tested, so a tilt of the spins away from that direction has no exchange field.", "The finest k-mesh has 1,024 points, with a smearing of 0.05 eV. The directions are compared by their free energies at that smearing. The PAW data and the cutoff, of 627 eV, are the defaults of the DFT code."]}, "run_times": {"this_property": ["r²SCAN single point (6 atoms, 128 k-points, spin-polarised): 12 s on 4 vCPUs (Intel Xeon).", "NumPy and SciPy, dipolar sum over the spin density: 3 s on 4 vCPUs (Intel Xeon).", "r²SCAN single point with force-theorem magnetic anisotropy, continued from the converged state (6 atoms, 128 k-points, 1,024-point k-mesh for the non-self-consistent bands, spin-polarised): 72 s on 4 vCPUs (Intel Xeon).", "Together these used 5.8 vCPU-minutes."]}}